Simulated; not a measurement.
{"formula": "RbAgUS3", "space_group": "Cmcm", "property": "a calculation that gave no result", "of": {"calculation": "harmonic phonons", "settings": {"functional": "r2SCAN", "listed": true}}, "method": {"name": "harmonic phonons, for the crystal as relaxed in r²SCAN+rVV10", "program": "dft"}, "notes": ["The remaining notes are on the crystal's structure and ground state.", "A partly filled 5f shell has several states in r²SCAN, and a calculation can end in one that is up to 0.1 eV per atom above the lowest, with another gap and another ranking of the magnetic orders.", "The ground state's moments on uranium are the spins alone, without the orbital moments that spin–orbit coupling brings. The real moments on uranium, and their order, may be quite different, or they may vanish.", "r²SCAN puts the filled 5f levels of uranium too high and the empty ones too low, so the real gap may be much wider than r²SCAN's.", "r²SCAN+rVV10 can choose the wrong magnetic order, or give one to a crystal that really has none."], "caution": "Some of these results are doubtful; see the notes after them.", "structure": {"cell": {"a": 4.108, "b": 14.315, "c": 10.503}, "sites": [["Rb", "4c", 0, 0.2587, 0.25], ["Ag", "4c", 0, 0.5461, 0.25], ["U", "4a", 0, 0, 0], ["S", "4c", 0, 0.9408, 0.25], ["S", "8f", 0, 0.376, 0.5401]], "relaxed_in": "r²SCAN+rVV10", "starting_structure": "a measured one from the Crystallography Open Database"}, "ground_state": {"method": "r²SCAN+rVV10", "program": "dft", "energy_above_hull_meV_per_atom": 0, "magnetic_order": "antiferromagnetic"}, "notes_on_the_results": {"notes": ["The spectrum isn't settled, since in the runs for the forces the crystal didn't keep the energy or the gap with which it relaxed.", "The remaining notes are on the crystal's structure and ground state.", "In its magnetic order, a distortion shifts atoms by up to 0.01 Å, which is averaged out in the structure that is given."]}, "run_times": {"this_calculation": ["r²SCAN+rVV10 single point (12 atoms, 192 k-points, spin-polarised): 4.1 min on 16 vCPUs (AMD EPYC)."]}}